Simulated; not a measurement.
{"formula": "LiNbCl6", "space_group": "R-3", "property": "point defect", "of": {"defect": "Mg on Li's site"}, "method": {"name": "r²SCAN+rVV10 supercell at one k-point, searched from several starting structures in PBEsol, corrected for its size, and set against HSE06's band edges", "program": "VASP 6.6.1, with our DFT code for the band edges and the permittivity, and pydefect 0.10.1 for the correction"}, "notes": ["Charges from +1 to −1 were calculated, in a supercell of 48 atoms whose images lie 10.9 Å apart. There, at one mean-value k-point, away from Γ, VASP relaxed nine defect structures with PBEsol, and then, with r²SCAN+rVV10, the best at each charge that the defect held. A relaxation stops, often at its first step in the second functional, once it is predicted to gain under 4 meV more in the first or 8 meV in the second, and that gain is counted. One that runs out of steps may have up to 50 meV left. The size correction (after Kumagai and Oba) uses a static permittivity of 13.7 to 18.7 by axis.", "The remaining notes are on the crystal's structure and ground state.", "The gap of a halide in r²SCAN+rVV10 is typically 25 to 35% too narrow, by our tests."], "caution": "Some of these results are doubtful; see the notes after them.", "structure": {"cell": {"a": 6.137, "c": 16.871}, "sites": [["Li", "3a", 0, 0, 0], ["Nb", "3b", 0, 0, 0.5], ["Cl", "18f", 0, 0.3153, 0.5805]], "relaxed_in": "r²SCAN+rVV10", "starting_structure": "a calculated one from the Alexandria database"}, "values": {"host_band_gap_eV": 3.13, "stable_charges": [1, 0], "further_charges_may_be_stable": true, "transition_levels": [{"charges": "+1/0", "above_valence_band_eV": 2.62, "below_conduction_band_eV": 0.51, "kind": "electron localised at the defect"}], "formation_energy_with_fermi_level_at_valence_band_top_eV": {"+1": -2.27, "0": 0.35}, "formation_energy_with_fermi_level_in_mid_gap_eV": -0.71, "growth_for_these_energies": {"favours_the_defect": "most", "chemical_potentials_from_elements_at_0_K_eV": {"Mg": -3.95, "Li": -2.87}, "in_equilibrium_with": ["the phases into which the crystal would decompose, in its place", "solid LiCl from the Materials Project", "solid NbCl₅ from the Materials Project", "solid NbCl₄ from the Materials Project", "solid Li₆MgCl₈ (structure by analogy)"]}, "unpaired_electrons": {"+1": 0, "0": 1}, "capture_of_a_carrier": {"charge_before": 0, "captures": "hole", "zero_phonon_line_eV": 2.62, "relaxation_energy_eV": 0.49, "mean_phonon_energy_meV": 42, "huang_rhys_factor": 11.7, "classical_barrier_to_nonradiative_capture_eV": 2.34, "emission_peak_if_radiative_eV": 2.13, "emission_width_at_300_K_eV": 0.41}}, "ground_state": {"method": "r²SCAN+rVV10", "program": "our DFT code", "energy_above_hull_meV_per_atom": 21, "magnetic_order": "none"}, "notes_on_the_results": {"notes": ["The perfect crystal gains by a distortion that a defect or a carrier set off in another calculation, so it is probably unstable at 0 K, and these numbers are for the undistorted form.", "Aligned by the mean electrostatic potential, HSE06's valence-band top lies 0.51 eV below r²SCAN+rVV10's, and its conduction-band bottom 0.28 eV above r²SCAN+rVV10's, whose gap is 2.33 eV with the supercell's settings. Unless it is said below, a deep level stays put while those edges move, so its depth changes by that edge's shift.", "At the level (+1/0) the electron is localised on a single Nb (one with 6 Cl neighbours). Its energy is taken from the orbital that it fills, in the distorted cell with that orbital empty, since r²SCAN would spread it out, and moves with the conduction-band bottom from r²SCAN to HSE06. It isn't known whether the defect can turn negative, since no starting structure put a second electron into the first one's distortion.", "At a charge of +1, it has 6 Cl at 2.51 Å, where Li had 6 Cl at 2.56 Å. At a charge of 0 the defect has the localised electron. 77% of its orbital is on one Nb. The Nb's 6 bonds to Cl, of 2.34 to 2.45 Å, lengthen by between 0.03 and 0.06 Å. Farther out, two Li at 4.48 to 4.55 Å move most, by 0.14 Å inwards.", "These energies put the crystal 21 meV per atom above its competing phases of other formulas, which is within the functional's error, so it is taken as level with them, which narrows the chemical potentials' range or fixes them.", "At a charge of 0 the defect can capture a hole from the valence-band top, which frees 2.62 eV. The atoms then move, by 1.5 amu^½ Å in mass-weighted distance, and give 0.49 eV to phonons, so the emission peaks at 2.13 eV. Of that relaxation, 0.28 eV is the correction for the cell's size, mostly for the ions' polarisation beyond it. The motion and its forces are only those within the cell. By the forces that set off that motion, the phonons' mean energy is 42 meV, and so the Huang–Rhys factor is 12. That makes the band 0.34 eV wide at half its height in the cold, and 0.41 eV at 300 K. The two states' parabolas cross 2.3 eV up, which is the classical barrier to capture without light. Any error in HSE06's gap passes into these energies. Stiff modes rule the phonons' mean energy, so the Huang–Rhys factor is a lower bound. The hole is taken from its band's edge, though by this method it first traps itself in this crystal, by 0.72 eV, which would lower the zero-phonon line by as much. In our tests in GaN, this method's emission peaks were 0.15 to 0.9 eV too low.", "At a charge of −1 the extra electrons spread widely from each of the search's usual starting structures that settled in PBEsol, whose conduction band lies too low. A DX centre isn't ruled out.", "By this method an electron also traps itself in the perfect crystal, by 0.26 eV, so no more than the rest of its depth binds it to the defect.", "Cl₂ is taken as no richer than at 1000 K and 1 bar, and all else is at 0 K. With the Fermi level less than 2.27 eV above the valence-band top its energy is below zero, so it would form until it had pushed the Fermi level back.", "Only the nearest neighbours are listed, so longer bonds may be left out. HSE06 often makes so wide a gap too narrow, by a few tenths of an eV or, in the widest, by over 2 eV, so levels may lie further from one edge or both than is given, and one just inside the true gap may be missed. The edges' error also passes into the formation energies of charged states, and of those with a shallow or localised carrier."], "on_the_method": {"known_error": "Twenty donors' levels were 0.15 eV from measured ones on average, but the seven deeper than 0.1 eV were 0.4 off and the worst 1.4; formation energies were 0.5 eV off for Schottky and Frenkel pairs, nearly all in halides, and a like calculation of neutral oxygen vacancies was 0.8 eV off."}}, "run_times": {"this_property": ["Our DFT code, r²SCAN single point, 2 runs (8 atoms): 3 s (4×4×4 k-mesh) and 5 s (6×6×6 k-mesh) on 4 vCPUs (Intel Xeon).", "Our DFT code, r²SCAN single point with band energies, 4 runs (8 atoms): from 4 s (4×4×4 k-mesh, bands at 26 k-points) to 5 s (4×4×4 k-mesh, bands at 30 k-points) on 4 vCPUs (Intel Xeon), summing to 18 s.", "Our DFT code, HSE06 single point with band energies (8 atoms, 4×4×4 k-mesh, bands at 3 k-points): 22 s on 16 vCPUs (AMD EPYC).", "Our DFT code, r²SCAN DFPT Γ-point phonons, permittivity and Born charges with their ground state (8 atoms, 98 k-points, further k-points of its own for the field's response): 18 s on 16 vCPUs (AMD EPYC).", "pydefect, finite-size charge corrections, 11 runs: 1 to 4 s each on 4 vCPUs (AMD EPYC), summing to 24 s.", "Its runs, timed or not, include those on the perfect crystal, and any on an element, but not those behind its hull of competing phases."]}}